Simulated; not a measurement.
{"formula": "Tl3SmAc2Se6", "space_group": "C2/m", "property": "relaxed structure and formation energy", "method": {"name": "r²SCAN+rVV10", "program": "our DFT code", "known_error": "On compounds with a large volume per atom in our tests, it missed measured formation enthalpies by 0.06 eV per atom and volumes by 1.7% on average."}, "notes": ["A learned potential took the relaxation's first steps, and DFT finished it. No distortion of lower symmetry was looked for, except any that an order of spins or orbitals brings, so the crystal may be unstable against one.", "The values with spin–orbit coupling rest on a further run, with no atom moved. All the others leave it out. In our tests on six compounds, our DFT code and VASP differed by 0.01 eV per atom on average in the coupling's effect on the formation energy.", "The hull is built from a list of measured and predicted phases of these elements, in the same method. Most of those were relaxed by a learned potential and then loosely by DFT, which in a few left the potential's cell as it was.", "A label such as Tl1 counts that element's sites, in the structure's order.", "Our list of phases has no other structure of this formula, so none was compared.", "Sm is calculated as trivalent, with its 4f electrons held in the core, so their moment and levels are left out. Its PAW file is pslibrary's, regenerated with an added f projector that was set by agreement with VASP.", "Holding 4f in the core leaves false steps in formation energy from one lanthanide to the next. The energy above the hull mostly cancels these steps. A frozen 4f shell overstates the lanthanides' contraction. In our r²SCAN tests against measured cells, insulators' volumes were typically 2% too large with Pr or Nd and 1 to 2% too small with Dy to Tm, against 0.5% too large with Y, La or Lu. Sm's empty 4f level may really lie below the conduction band, and narrow the gap.", "Actinium has no stable isotope, so this crystal is radioactive.", "The gap in r²SCAN+rVV10 is typically 20 to 30% too narrow, by our tests.", "Its values with spin–orbit coupling are our DFT code's without it, plus the changes that VASP finds in r²SCAN, since our DFT code can't add it with our PAW files that hold 4f electrons in the core."], "values": {"formation_energy_eV_per_atom": -1.62, "energy_above_hull_meV_per_atom": 26, "band_gap_eV": 1.84, "gap_is_direct": false, "least_direct_gap_eV": 2.13, "density_g_per_cm3": 7.23, "volume_Å3_per_atom": 32.38, "magnetic_order_without_4f_moments": "none", "formation_energy_with_spin_orbit_eV_per_atom": -1.578, "band_gap_with_spin_orbit_eV": 1.8, "least_direct_gap_with_spin_orbit_eV": 1.99, "dimensions_of_bonding": 3, "is_polar": false, "nearest_neighbours_Å": {"Sm–Se": 2.94, "Ac–Se": 3.1, "Tl–Se": 3.3}, "neighbours": {"Tl1": "6 Se (4 at 3.30 and 2 at 3.42 Å) [TlSe₆ octahedron, angles 79 to 101°]", "Tl2": "6 Se (2 at 3.30, 2 at 3.31 and 2 at 3.43 Å) [TlSe₆ octahedron, angles 80 to 98°]", "Sm": "6 Se (4 at 2.94 and 2 at 2.96 Å) [SmSe₆ octahedron]", "Ac": "6 Se (4 at 3.10 and 2 at 3.11 Å) [AcSe₆ octahedron, angles 83 to 94°]", "Se1": "1 Sm at 2.96 Å, 2 Ac at 3.11 Å and 3 Tl (2 at 3.30 and 1 at 3.42 Å)", "Se2": "1 Sm at 2.94 Å, 2 Ac at 3.10 Å and 3 Tl (1 at 3.30, 1 at 3.31 and 1 at 3.43 Å)"}, "lowest_mixture_of_other_formulas": [{"formula": "TlAc5Se8", "space_group": "I-4", "share_of_atoms": 0.467, "formation_energy_eV_per_atom": -2.203, "structure_is_by_analogy": true}, {"formula": "TlSmSe2", "space_group": "R-3m", "share_of_atoms": 0.333, "formation_energy_eV_per_atom": -1.599, "structure_is_from": "the Materials Project"}, {"formula": "Tl2Se", "space_group": "P3", "share_of_atoms": 0.2, "formation_energy_eV_per_atom": -0.424, "structure_is_by_analogy": true}], "energy_above_that_mixture_meV_per_atom": 26}, "structure": {"cell": {"a": 7.686, "b": 13.294, "c": 8.024, "beta": 108.57}, "sites": [["Tl", "2a", 0, 0, 0], ["Tl", "4g", 0, 0.3322, 0], ["Sm", "2d", 0, 0.5, 0.5], ["Ac", "4h", 0, 0.1665, 0.5], ["Se", "4i", 0.2554, 0, 0.7203], ["Se", "8j", 0.2311, 0.3411, 0.7163]], "relaxed_in": "r²SCAN+rVV10", "before_relaxation": {"source": "a calculated one from the Alexandria database", "space_group": "C2/m", "cell": {"a": 7.755, "b": 13.42, "c": 8.14, "beta": 108.48}, "sites": [["Tl", "2a", 0, 0, 0], ["Tl", "4g", 0, 0.3334, 0], ["Sm", "2d", 0, 0.5, 0.5], ["Ac", "4h", 0, 0.1667, 0.5], ["Se", "4i", 0.2529, 0, 0.7163], ["Se", "8j", 0.2307, 0.3406, 0.7133]]}}, "notes_on_the_results": {"notes": ["Through its 6 Se, each Tl shares edges with 6 Tl, 2 Sm and 4 Ac, and corners with 2 Sm and 4 Ac. Through its 6 Se, Sm shares edges with 6 Tl and 6 Ac, and corners with 6 Tl. Through its 6 Se, Ac shares edges with 6 Tl, 3 Sm and 3 Ac, and corners with 6 Tl.", "The formation energy is relative to hcp Tl, rhombohedral Sm, fcc Ac and trigonal Se.", "No moments survive from a start with parallel spins.", "The band gap is indirect, from the zone-boundary point k = (0, 0, 0.5) to the zone-boundary point k = (0.5, 0.5, −0.5). The least direct gap lies at the zone-boundary point k = (0, 0, 0.5). Here k is in the reciprocal axes of the conventional cell.", "In VASP's r²SCAN, the gap with spin–orbit coupling is 1.86 eV, against 1.90 eV without it."]}, "run_times": {"relaxation_and_ground_state": ["The learned potential PET-OMat, first guess at the structure, which DFT may not use (12 atoms): 7 s on 4 vCPUs (AMD EPYC).", "Our DFT code, r²SCAN+rVV10 single point (12 atoms, 3×3×3 k-mesh, spin-polarised): 1.9 min on 4 vCPUs (Intel Xeon).", "Our DFT code, r²SCAN+rVV10 relaxation, 2 runs (12 atoms): 66 s (96 k-points, 2 steps) and 85 s (3×3×3 k-mesh, 9 steps) on 16 vCPUs (Intel Xeon).", "Our DFT code, r²SCAN+rVV10 single point with band energies, 2 runs (12 atoms, 3×3×3 k-mesh): 25 s (bands at 39 k-points) and 29 s (bands at 73 k-points) on 16 vCPUs (Intel Xeon).", "Our DFT code, r²SCAN+rVV10 single point with band energies (12 atoms, 3×3×3 k-mesh, bands at 15 k-points): 53 s on 4 vCPUs (Intel Xeon)."]}}